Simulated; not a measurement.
{"formula": "La3Ni2Cu9", "space_group": "Immm", "property": "electric field gradients and quadrupole couplings", "method": {"name": "r²SCAN", "program": "our DFT code", "known_error": "In our tests on 74 crystals, 83 quadrupole couplings of various elements lay typically 10% from the measured ones, and within 25% four times in five, though small ones can be far off."}, "notes": ["The gradients are for atoms at rest. Vzz is the tensor's principal value of largest size. A coupling is the size of eQVzz/h, for the isotope's tabulated quadrupole moment Q (Stone, IAEA, INDC(NDS)-0833, 2021). A site's number counts its element's sites in the structure's order.", "The gradient at Ni is less sure than the known error says. In our repeats of gradients over 0.3 × 10²¹ V/m² that passed our other checks, our DFT code's and VASP's sizes differed by over a quarter at 17 of 48 sites of Ni and 12 of 44 of Ir, against 4% of all others."], "caution": "Some of these results are doubtful; see the notes after them.", "structure": {"cell": {"a": 4.159, "b": 9.108, "c": 12.188}, "sites": [["La", "2a", 0, 0, 0], ["La", "4i", 0, 0, 0.3079], ["Ni", "4h", 0, 0.1927, 0.5], ["Cu", "2d", 0.5, 0, 0.5], ["Cu", "8l", 0, 0.2782, 0.1118], ["Cu", "8l", 0, 0.345, 0.3271]], "relaxed_in": "r²SCAN", "starting_structure": "a calculated one from the Alexandria database"}, "values": {"sites": {"La1": {"Vzz_1e21_V_per_m2": 6.79, "asymmetry": 0.61, "isotope": "139La", "quadrupole_coupling_size_MHz": 33.8, "highest_NQR_line_MHz": 6.96}, "La2": {"Vzz_1e21_V_per_m2": -4.41, "asymmetry": 0.89, "isotope": "139La", "quadrupole_coupling_size_MHz": 22.0, "highest_NQR_line_MHz": 4.31}, "Ni": {"Vzz_1e21_V_per_m2": -1.05, "asymmetry": 0.22, "isotope": "61Ni", "quadrupole_coupling_size_MHz": 4.12, "highest_NQR_line_MHz": 2.07}, "Cu1": {"Vzz_1e21_V_per_m2": 5.3, "asymmetry": 0.85, "Vzz_axis": "along c", "isotope": "63Cu", "quadrupole_coupling_size_MHz": 28.2, "highest_NQR_line_MHz": 15.7}, "Cu2": {"Vzz_1e21_V_per_m2": 6.94, "asymmetry": 0.0, "Vzz_axis": "at 59° to its shortest bond (to Cu)", "isotope": "63Cu", "quadrupole_coupling_size_MHz": 36.9, "highest_NQR_line_MHz": 18.5}, "Cu3": {"Vzz_1e21_V_per_m2": -1.11, "asymmetry": 0.06, "Vzz_axis": "at 57° to its shortest bond (to Cu)", "isotope": "63Cu", "quadrupole_coupling_size_MHz": 5.88, "highest_NQR_line_MHz": 2.94}}}, "ground_state": {"method": "r²SCAN", "program": "our DFT code", "energy_above_hull_meV_per_atom": 48, "magnetic_order": "none"}, "notes_on_the_results": {"notes": ["By Löwdin's projections, Cu1's d orbitals hold 9.75 electrons, and dxy + dx²−y² − (dxz + dyz)/2 − dz² is +0.01, with z along the axis of Vzz; Cu2's d orbitals hold 9.74 electrons, and dxy + dx²−y² − (dxz + dyz)/2 − dz² is +0.02, with z along the axis of Vzz; Cu3's d orbitals hold 9.74 electrons, and dxy + dx²−y² − (dxz + dyz)/2 − dz² is 0.00, with z along the axis of Vzz. These counts move charge from anions to cations, so they compare only between sites with like neighbours, and to about 0.03 electron. A positive imbalance makes Vzz more positive, but uneven p orbitals, which aren't counted, often outweigh it.", "At La1, La2 and Ni, a coarser mesh of k-points may change the gradient by up to a quarter, or by 0.04 × 10²¹ V/m² where it is small.", "Where the asymmetry is near 1, Vzz's sign and axis say little."]}, "run_times": {"this_property": ["Our DFT code, r²SCAN single point with electric field gradients, 2 runs (14 atoms): 24 s (400 k-points) and 43 s (864 k-points) on 16 vCPUs (Intel Xeon).", "Our DFT code, r²SCAN single point (14 atoms, 400 k-points): 26 s on 16 vCPUs (AMD EPYC).", "Together these used 25 vCPU-minutes."]}}